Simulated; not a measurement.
{"formula": "HfZrTiNi3PdAs4", "space_group": "Pm", "property": "relaxed structure and formation energy", "method": {"name": "r²SCAN", "program": "dft", "known_error": "On compounds other than oxides and halides in our tests, it missed measured formation enthalpies by 0.06 eV per atom and volumes by 1.6% on average. Its competing phases and elements may have used any of our builds. Put on one zero, their energies agreed within 0.13 meV per atom in nine of ten, but about one magnetic run in fifty ended in another state."}, "notes": ["A learned potential took the relaxation's first steps, and DFT finished it. No distortion of lower symmetry was looked for, except any that an order of spins or orbitals brings, so the crystal may be unstable against one.", "The values with spin–orbit coupling rest on a further run, with no atom moved. All the others leave it out.", "The hull is built from a list of measured and predicted phases of these elements, in the same method. Most of those were relaxed by a learned potential and then loosely by DFT, which in a few left the potential's cell as it was.", "In our tests the cohesive energies of 22 transition metals missed by 0.4 eV per atom on average, and a compound carries its elements' errors in proportion.", "The states at the Fermi level are averaged over about 0.1 eV.", "A label such as Ni1 counts that element's sites, in the structure's order.", "The formation energy is relative to hcp Hf, ω-Zr (lower in r²SCAN than its usual form), ω-Ti (lower in r²SCAN than its usual form), ferromagnetic fcc Ni, fcc Pd (ferromagnetic in r²SCAN, unlike the real metal; the moments lower that metal by about 10 meV per Pd atom) and black As (not its usual form).", "Our list of phases has no other structure of this formula, so none was compared."], "structure": {"cell": {"a": 6.479, "b": 3.787, "c": 7.184, "beta": 90.99}, "sites": [["Hf", "1a", 0, 0, 0], ["Zr", "1a", 0.4941, 0, 0.8497], ["Ti", "1b", 0.9403, 0.5, 0.3757], ["Ni", "1a", 0.0769, 0, 0.6267], ["Ni", "1a", 0.6162, 0, 0.2352], ["Ni", "1b", 0.8319, 0.5, 0.7409], ["Pd", "1b", 0.3192, 0.5, 0.1282], ["As", "1a", 0.2216, 0, 0.3331], ["As", "1a", 0.7125, 0, 0.5476], ["As", "1b", 0.2059, 0.5, 0.7765], ["As", "1b", 0.7142, 0.5, 0.0629]], "relaxed_in": "r²SCAN", "before_relaxation": {"source": "a calculated one from the Open Quantum Materials Database", "space_group": "Pm", "cell": {"a": 6.466, "b": 3.804, "c": 7.262, "beta": 90.62}, "sites": [["Hf", "1a", 0, 0, 0], ["Zr", "1a", 0.4949, 0, 0.8531], ["Ti", "1b", 0.9369, 0.5, 0.3746], ["Ni", "1a", 0.0761, 0, 0.6262], ["Ni", "1a", 0.611, 0, 0.2385], ["Ni", "1b", 0.8304, 0.5, 0.7413], ["Pd", "1b", 0.3153, 0.5, 0.1273], ["As", "1a", 0.2217, 0, 0.3334], ["As", "1a", 0.708, 0, 0.5478], ["As", "1b", 0.2081, 0.5, 0.7737], ["As", "1b", 0.7131, 0.5, 0.0645]]}}, "values": {"formation_energy_eV_per_atom": -0.796, "energy_above_hull_meV_per_atom": 39, "cohesive_energy_eV_per_atom": 5.0, "band_gap_eV": 0.0, "states_at_fermi_level_per_eV_per_atom": 0.18, "unenhanced_sommerfeld_coefficient_mJ_per_K2_per_mol_of_atoms": 0.43, "density_g_per_cm3": 8.48, "volume_Å3_per_atom": 16.02, "magnetic_order": "none", "formation_energy_with_spin_orbit_eV_per_atom": -0.795, "band_gap_with_spin_orbit_eV": 0.0, "states_at_fermi_level_with_spin_orbit_per_eV_per_atom": 0.18, "dimensions_of_bonding": 3, "is_polar": true, "nearest_neighbours_Å": {"Ni–As": 2.32, "Pd–As": 2.49, "Zr–As": 2.61, "Ti–As": 2.65, "Hf–As": 2.69}, "neighbours": {"Hf": "5 As (2 at 2.69, 1 at 2.77 and 2 at 2.83 Å), 4 Ni (1 at 2.74, 2 at 2.86 and 1 at 3.03 Å), 2 Pd at 2.94 Å, 2 Ti at 3.33 Å and 2 Zr at 3.40 and 3.43 Å [1 more As at 3.72 Å]", "Zr": "5 As (1 at 2.61, 2 at 2.70 and 2 at 2.81 Å), 4 Ni (1 at 2.87, 2 at 3.01 and 1 at 3.12 Å), 2 Pd at 2.99 Å and 2 Hf at 3.40 and 3.43 Å", "Ti": "5 As (2 at 2.65, 1 at 2.66 and 2 at 2.71 Å), 5 Ni (1 at 2.73, 2 at 2.75 and 2 at 2.99 Å), 1 Pd at 3.06 Å and 2 Hf at 3.33 Å [1 more As at 3.33 Å]", "Ni1": "4 As (1 at 2.32, 2 at 2.33 and 1 at 2.42 Å), 2 Ni at 2.61 Å, 1 Hf at 2.74 Å, 2 Ti at 2.75 Å and 1 Zr at 3.12 Å [NiAs₄ tetrahedron, angles 101 to 117°]", "Ni2": "4 As (1 at 2.32, 2 at 2.36 and 1 at 2.66 Å), 2 Pd at 2.80 Å, 1 Zr at 2.87 Å, 2 Ti at 2.99 Å and 1 Hf at 3.03 Å [NiAs₄ tetrahedron, uneven bonds, angles 89 to 116°]", "Ni3": "4 As (1 at 2.43, 1 at 2.45 and 2 at 2.47 Å), 2 Ni at 2.61 Å, 1 Ti at 2.73 Å, 2 Hf at 2.86 Å and 2 Zr at 3.01 Å [NiAs₄ tetrahedron, angles 100 to 116°]", "Pd": "4 As (2 at 2.49, 1 at 2.61 and 1 at 2.62 Å), 2 Ni at 2.80 Å, 2 Hf at 2.94 Å, 2 Zr at 2.99 Å and 1 Ti at 3.06 Å [PdAs₄ tetrahedron, angles 95 to 120°]", "As1": "2 Ni at 2.32 and 2.66 Å, 2 Pd at 2.49 Å, 2 Ti at 2.65 Å and 1 Hf at 2.77 Å", "As2": "4 Ni (1 at 2.32, 1 at 2.42 and 2 at 2.47 Å), 1 Zr at 2.61 Å and 2 Ti at 2.71 Å", "As3": "3 Ni (2 at 2.33 and 1 at 2.43 Å), 1 Pd at 2.62 Å, 2 Zr at 2.70 Å and 2 Hf at 2.83 Å", "As4": "3 Ni (2 at 2.36 and 1 at 2.45 Å), 1 Pd at 2.61 Å, 1 Ti at 2.66 Å, 2 Hf at 2.69 Å and 2 Zr at 2.81 Å"}, "shortest_distances_of_other_pairs_Å": {"Hf–Hf": 3.79, "Zr–Zr": 3.79, "Ti–Ti": 3.79, "Pd–Pd": 3.79}, "lowest_mixture_of_other_formulas": [{"formula": "Ti3Ni4As4", "space_group": "Pm", "share_of_atoms": 0.333, "formation_energy_eV_per_atom": -0.76, "structure_is_from": "OQMD"}, {"formula": "Zr2Ni3As3", "space_group": "Pnma", "share_of_atoms": 0.327, "formation_energy_eV_per_atom": -0.861, "structure_is_from": "OQMD"}, {"formula": "Hf3Pd4As4", "space_group": "Pm", "share_of_atoms": 0.191, "formation_energy_eV_per_atom": -0.847, "structure_is_from": "OQMD"}, {"formula": "Hf3Ni3As4", "space_group": "I-43d", "share_of_atoms": 0.096, "formation_energy_eV_per_atom": -0.851, "structure_is_from": "Alexandria"}, {"formula": "HfPd3", "space_group": "P6_3/mmc", "share_of_atoms": 0.029, "formation_energy_eV_per_atom": -0.881, "structure_is_from": "the Materials Project"}, {"formula": "HfZr3As4", "space_group": "P3m1", "share_of_atoms": 0.024, "formation_energy_eV_per_atom": -1.288, "structure_is_from": "OQMD"}], "energy_above_that_mixture_meV_per_atom": 39}, "notes_on_the_results": {"notes": ["Through its 5 As, Hf shares edges with 2 Hf, 2 Zr, 2 Ti, 4 Ni and 2 Pd, and corners with 4 Zr, 6 Ni and 2 Pd. Through its 5 As, Zr shares edges with 2 Hf, 2 Zr, 4 Ni and 2 Pd, and corners with 4 Hf, 4 Ti and 8 Ni. Through its 5 As, Ti shares edges with 2 Hf, 2 Ti, 5 Ni and 1 Pd, and corners with 4 Zr, 5 Ni and 3 Pd. Through its 4 As, Ni1 shares edges with 1 Hf, 1 Zr, 2 Ti and 2 Ni, and corners with 3 Hf, 3 Zr, 4 Ni (Ni–As–Ni 109 to 130°) and 4 Pd. Through its 4 As, Ni2 shares edges with 1 Hf, 1 Zr, 2 Ti and 2 Pd, and corners with 3 Hf, 3 Zr, 2 Ti and 8 Ni (Ni–As–Ni 107 to 130°). Through its 4 As, Ni3 shares edges with 2 Hf, 2 Zr, 1 Ti and 2 Ni, and corners with 2 Zr, 3 Ti, 6 Ni (Ni–As–Ni 100 to 128°) and 2 Pd. Through its 4 As, Pd shares edges with 2 Hf, 2 Zr, 1 Ti and 2 Ni, and corners with 2 Hf, 3 Ti, 6 Ni and 2 Pd (Pd–As–Pd 99°).", "No lower state came from starting with parallel or opposed spins.", "It has no gap, as the valence and conduction bands overlap, by at least 0.26 eV.", "With spin–orbit coupling it has no gap, as the valence and conduction bands overlap by at least 0.26 eV. Without it there is none, as they overlap by at least 0.26 eV. The two overlaps come from different k-points, so a change in them needn't all be the coupling's."]}, "run_times": {"relaxation_and_ground_state": ["The learned potential PET-OMat, first guess at the structure, which DFT may not use (11 atoms): 9 s on 4 vCPUs (Intel Xeon).", "r²SCAN single point, 3 runs (11 atoms): from 37 s (192 k-points, light settings) to 49 s (48 k-points, spin-polarised) on 4 vCPUs (Intel Xeon), summing to 2.2 min.", "r²SCAN single point, 8 runs: from 20 s (11 atoms, 192 k-points, spin-polarised, light settings) to 72 s (22 atoms, 96 k-points, spin-polarised, light settings) on 16 vCPUs (Intel Xeon), summing to 6.1 min.", "r²SCAN relaxation (11 atoms, 216 k-points, 6 steps): 24 s on 16 vCPUs (Intel Xeon).", "r²SCAN single point with band energies, 3 runs (11 atoms, 252 k-points): from 14 s (bands at 45 k-points) to 98 s (bands at 1,149 k-points) on 16 vCPUs, summing to 2.8 min.", "r²SCAN single point with density of states (11 atoms, 96 k-points, 768-point k-mesh for the density of states): 19 s on 16 vCPUs (AMD EPYC).", "r²SCAN+SOC single point with density of states (11 atoms, 96 k-points, 768-point k-mesh for the density of states): 1.9 min on 16 vCPUs (Intel Xeon).", "r²SCAN+SOC single point with band energies (11 atoms, 96 k-points, bands at 15 k-points): 33 s on 16 vCPUs (Intel Xeon).", "Together these used 3.4 vCPU-hours."]}}